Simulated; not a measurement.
{"material": "amorphous SiO₂/largely crystalline HfO₂ with an oxide layer of 75% Tl and 25% Al", "family": "dipole layers between amorphous silica and largely crystalline hafnia", "design": {"dopant": "Al", "codopant": "Tl", "share": 75}, "added_cations_1e14_per_cm2": {"Al": 1.81, "Tl": 5.44}, "method": "Learned potentials made this structure. NEP89 quenched the two films, and PET-MAD relaxed them, and then, with every mass set to 25 u, melted the middle of the stack at 5000 K, held it at 3200 K for 4.5 ps, cooled it to 1400 K in 9 ps and then to 100 K, and relaxed it. r²SCAN at 500 eV (PAW, Γ point, dipole correction) then relaxed it for up to 12 steps, towards 0.12 eV/Å. Atoms tagged 0 stayed where the potentials put them, and those tagged 2 moved as one body. The undoped stacks' and crystalline oxides' values were calculated beforehand in the DFT code, with the same PAW files. A threshold shift is the vacuum step of a blank, which is the same stack with a layer of HfO₂, less this stack's.", "check_against_measurements": "This method missed its check: for six elements, differences between mean shifts were 0.32 V off, where 0.25 was allowed and predicting no change gives 0.44. That supports a large change's direction, and not its size. The other quantities are unchecked. Measured with Al alone, in other stacks: +40 mV for each 10¹⁴/cm² (Suarez-Segovia et al., IEEE Electron Device Letters), and +0.12 V for 0.56 nm of its oxide (Zheng et al., IEEE Transactions on Electron Devices, 2022). No measured shift was compared for Tl.", "limits": "There is no silicon channel, gate metal or fixed charge, and the layer was put at the interface by hand. The potentials have no explicit long-range electrostatics. PET-MAD's energies favour large dipoles more than r²SCAN's do, so it probably exaggerates differences between layers. The slab's free faces can set its gap. The melt's height is fixed by an assumed volume for each oxide, which the added thickness mostly repeats.", "note": "This is one small glass. Its step scatters from glass to glass by 0.6 to 1.2 V, depending on the layer, so only the mean of many is a prediction. A state's shares are as the DFT code divides it among the atoms, and another division would give other shares.", "zero_of_the_shifts": "The blank only adds HfO₂ to HfO₂, which should shift nothing, yet its vacuum step lies 0.26 ± 0.05 V from that of the stack with no layer, for an unknown cause. So the zero of these shifts is unsure by about that much, and those from the blank were mostly more negative than the measured ones.", "threshold_shift_of_all_cells_V": {"mean": -1.077, "standard_error": 0.091, "cells": 123, "mean_from_the_stack_with_no_layer": -0.815}, "r2SCAN": {"vacuum_step_hafnia_less_silica_eV": 0.79, "slab_gap_eV": 3.427, "highest_filled_state_shares": {"Si": 0.02, "O": 0.56, "Hf": 0.02, "Tl": 0.4, "Al": 0.0}, "lowest_empty_state_shares": {"Si": 0.03, "O": 0.36, "Hf": 0.02, "Tl": 0.6, "Al": 0.0}, "threshold_shift_V": -1.187, "largest_force_left_eV_per_angstrom": 0.382, "dopants": {"Al": {"effective_coordination_number": 3.91, "oxygen_bond_angstrom": 1.774, "share_of_its_oxygens_on_Si": 0.29, "share_of_its_oxygens_on_Hf": 0.57}, "Tl": {"effective_coordination_number": 4.17, "oxygen_bond_angstrom": 2.685, "share_of_its_oxygens_on_Si": 0.62, "share_of_its_oxygens_on_Hf": 0.48}}, "Si_O_Si_bridges": 43, "oxygens_on_one_Si": 10, "O_O_bonds": 0}, "structure_from_the_learned_potentials": {"cell_angstrom": [10.5, 10.5, 30.0], "elements": "Si O O Si Si Si Si O O Si Si O Si O O O O O O Si O O Si O O O O Si O Si O Si O O O O O O Si O O O Si O Si O Si Si O Si O Si Si O O Si O O O O O O O Si O Si O O O O O O O O O O Hf O O O O O O Hf Hf O Hf Hf Hf Hf O Hf O O Hf Hf Hf O O O O O O Hf Hf O O O O O O O Hf O O Hf O O O O O Hf O Hf O O O O O O O Hf O Hf O Hf Hf O O O Hf O Hf Hf O Tl O O Tl Tl Al O Tl Tl O Al Tl O", "tags": "11100111110010101000110110011010100010101011100001110010100110110111010111121121121111111211121121112122112111212211122121112212122112112111221111111111111111", "positions_angstrom": [[0.417, 3.006, 13.568], [4.667, 5.451, 10.1], [2.68, 10.266, 12.008], [3.596, 3.694, 6.615], [5.059, 10.08, 8.435], [1.901, 6.574, 16.906], [3.596, 6.265, 11.022], [0.088, 9.684, 12.157], [9.427, 3.552, 13.046], [1.294, 10.492, 12.915], [6.963, 6.134, 8.202], [6.933, 4.547, 8.493], [0.005, 9.178, 10.626], [4.485, 0.013, 5.224], [3.461, 6.722, 16.53], [4.47, 0.942, 7.738], [1.701, 3.93, 13.128], [0.477, 1.61, 7.882], [4.698, 9.013, 7.287], [1.615, 8.083, 7.074], [3.577, 5.564, 12.49], [10.307, 5.934, 9.287], [4.222, 6.594, 6.568], [8.198, 3.486, 10.684], [8.485, 5.826, 11.726], [10.227, 4.294, 7.224], [6.672, 10.283, 8.601], [3.044, 9.214, 10.796], [4.813, 4.643, 15.856], [5.058, 1.201, 6.221], [6.002, 7.078, 15.905], [3.952, 9.093, 5.823], [10.058, 10.437, 9.712], [4.401, 7.62, 5.287], [2.312, 8.982, 5.864], [0.42, 6.954, 7.001], [1.41, 9.755, 14.315], [8.428, 6.353, 7.5], [4.426, 3.84, 9.753], [5.656, 6.439, 7.31], [0.801, 1.531, 12.979], [4.059, 3.789, 8.162], [3.234, 3.938, 12.582], [3.425, 3.404, 11.007], [7.236, 3.264, 9.412], [4.502, 2.638, 5.771], [7.608, 0.792, 7.702], [0.862, 3.185, 7.699], [8.03, 2.126, 8.574], [7.982, 7.262, 10.992], [2.752, 1.957, 15.488], [0.945, 5.05, 9.989], [9.959, 5.845, 7.74], [2.048, 3.235, 6.599], [9.389, 8.028, 10.582], [10.395, 0.1, 8.136], [7.117, 6.94, 9.623], [1.39, 3.783, 9.126], [3.802, 5.15, 5.966], [3.793, 7.84, 11.269], [4.135, 9.852, 9.765], [8.996, 0.065, 7.273], [1.563, 8.752, 10.274], [4.94, 6.055, 16.605], [0.916, 9.347, 7.874], [9.127, 4.347, 11.659], [5.746, 2.896, 9.974], [7.147, 8.006, 12.105], [6.688, 1.162, 6.386], [2.136, 6.026, 10.38], [2.917, 7.122, 7.482], [0.169, 4.455, 11.232], [3.509, 0.009, 20.536], [1.574, 3.529, 20.19], [1.108, 0.817, 20.285], [6.82, 0.225, 24.776], [7.427, 8.332, 16.598], [10.447, 5.652, 19.792], [8.75, 6.002, 23.136], [9.16, 7.486, 20.966], [3.961, 5.256, 20.109], [10.014, 3.961, 22.394], [8.505, 7.086, 17.805], [7.88, 2.945, 18.99], [9.997, 7.525, 19.044], [1.078, 7.334, 15.726], [10.309, 0.594, 18.514], [5.11, 6.961, 20.115], [0.314, 2.318, 21.45], [5.348, 5.802, 23.645], [8.95, 8.498, 15.179], [5.742, 2.271, 21.679], [6.411, 3.019, 17.632], [3.661, 9.393, 23.604], [7.199, 10.085, 19.975], [10.412, 5.898, 21.846], [7.687, 7.58, 22.429], [4.126, 2.595, 20.372], [5.501, 1.822, 15.45], [3.579, 3.106, 17.806], [6.733, 4.803, 24.619], [9.172, 10.048, 20.101], [0.453, 7.503, 22.899], [5.58, 9.844, 23.585], [3.004, 1.464, 18.869], [6.569, 8.358, 20.776], [7.494, 2.668, 22.686], [6.151, 6.19, 21.853], [1.09, 2.225, 17.876], [3.552, 7.751, 21.189], [2.072, 2.465, 22.52], [1.553, 7.39, 18.258], [2.825, 0.537, 22.348], [6.146, 7.872, 23.756], [5.484, 5.843, 18.152], [6.352, 0.943, 17.038], [0.892, 8.464, 20.324], [6.466, 0.257, 21.968], [4.706, 4.089, 22.622], [6.599, 1.469, 19.904], [3.594, 6.533, 24.147], [3.029, 4.113, 21.538], [4.337, 8.166, 18.758], [0.142, 9.167, 15.848], [8.629, 9.259, 23.047], [9.973, 0.793, 22.491], [1.366, 5.071, 17.099], [8.985, 2.389, 24.725], [2.019, 10.272, 18.112], [1.921, 5.628, 22.113], [4.541, 1.279, 23.172], [0.462, 4.087, 18.575], [9.705, 2.5, 19.772], [8.262, 0.918, 23.606], [8.349, 1.166, 17.952], [10.281, 9.313, 21.808], [8.387, 4.044, 23.82], [9.106, 4.114, 17.855], [4.598, 0.66, 17.953], [6.56, 3.879, 20.224], [2.544, 7.661, 22.903], [1.539, 9.592, 22.652], [5.0, 3.956, 18.844], [2.68, 8.897, 19.463], [6.768, 10.01, 15.66], [3.791, 9.768, 15.907], [10.035, 9.178, 17.78], [0.072, 0.61, 16.289], [6.231, 5.94, 13.51], [7.962, 10.032, 13.329], [1.162, 1.974, 16.102], [6.809, 9.473, 18.144], [5.202, 1.039, 13.164], [0.749, 6.726, 13.359], [0.213, 3.091, 15.14], [4.188, 2.99, 15.505], [8.719, 4.986, 15.773], [4.22, 3.259, 13.612]]}, "structure_after_r2SCAN": {"cell_angstrom": [10.5, 10.5, 30.0], "elements": "Si O O Si Si Si Si O O Si Si O Si O O O O O O Si O O Si O O O O Si O Si O Si O O O O O O Si O O O Si O Si O Si Si O Si O Si Si O O Si O O O O O O O Si O Si O O O O O O O O O O Hf O O O O O O Hf Hf O Hf Hf Hf Hf O Hf O O Hf Hf Hf O O O O O O Hf Hf O O O O O O O Hf O O Hf O O O O O Hf O Hf O O O O O O O Hf O Hf O Hf Hf O O O Hf O Hf Hf O Tl O O Tl Tl Al O Tl Tl O Al Tl O", "tags": "11100111110010101000110110011010100010101011100001110010100110110111010111121121121111111211121121112122112111212211122121112212122112112111221111111111111111", "positions_angstrom": [[0.545, 2.904, 13.658], [4.69, 5.434, 10.1], [2.719, 10.212, 12.013], [3.596, 3.694, 6.615], [5.059, 10.08, 8.435], [2.345, 6.493, 17.144], [3.619, 6.231, 11.037], [0.126, 9.641, 12.166], [9.563, 3.475, 13.101], [1.358, 10.378, 12.949], [6.963, 6.134, 8.202], [6.933, 4.547, 8.493], [0.028, 9.144, 10.636], [4.485, 0.013, 5.224], [3.906, 6.655, 16.774], [4.47, 0.942, 7.738], [1.828, 3.8, 13.175], [0.477, 1.61, 7.882], [4.698, 9.013, 7.287], [1.615, 8.083, 7.074], [3.594, 5.534, 12.506], [10.314, 5.9, 9.288], [4.222, 6.594, 6.568], [8.274, 3.475, 10.699], [8.547, 5.775, 11.775], [10.227, 4.294, 7.224], [6.672, 10.283, 8.601], [3.069, 9.178, 10.798], [5.226, 4.568, 16.064], [5.058, 1.201, 6.221], [6.445, 6.963, 16.164], [3.952, 9.093, 5.823], [10.074, 10.406, 9.712], [4.401, 7.62, 5.287], [2.312, 8.982, 5.864], [0.42, 6.954, 7.001], [1.532, 9.574, 14.308], [8.428, 6.353, 7.5], [4.451, 3.825, 9.762], [5.656, 6.439, 7.31], [0.891, 1.416, 13.091], [4.059, 3.789, 8.162], [3.367, 3.874, 12.626], [3.462, 3.38, 11.01], [7.276, 3.279, 9.438], [4.502, 2.638, 5.771], [7.608, 0.792, 7.702], [0.862, 3.185, 7.699], [8.03, 2.126, 8.574], [8.022, 7.203, 11.032], [3.06, 2.01, 15.683], [0.967, 5.046, 10.007], [9.959, 5.845, 7.74], [2.048, 3.235, 6.599], [9.412, 7.994, 10.58], [10.395, 0.1, 8.136], [7.155, 6.894, 9.646], [1.39, 3.783, 9.126], [3.802, 5.15, 5.966], [3.819, 7.807, 11.266], [4.143, 9.826, 9.753], [8.996, 0.065, 7.273], [1.586, 8.734, 10.258], [5.368, 5.958, 16.864], [0.916, 9.347, 7.874], [9.213, 4.301, 11.725], [5.786, 2.9, 9.976], [7.19, 7.942, 12.144], [6.688, 1.162, 6.386], [2.168, 6.019, 10.365], [2.917, 7.122, 7.482], [0.247, 4.466, 11.284], [3.936, -0.073, 20.794], [2.163, 3.34, 20.383], [1.548, 0.746, 20.488], [7.328, 0.103, 25.052], [7.804, 8.252, 16.895], [10.987, 5.57, 20.061], [9.258, 5.88, 23.412], [9.669, 7.366, 21.256], [4.478, 5.142, 20.409], [10.522, 3.839, 22.671], [8.896, 7.059, 18.159], [8.401, 2.849, 19.251], [10.469, 7.449, 19.325], [1.514, 7.256, 15.966], [10.791, 0.456, 18.722], [5.606, 6.862, 20.412], [0.811, 2.206, 21.737], [5.856, 5.68, 23.922], [9.283, 8.374, 15.475], [6.252, 2.158, 21.967], [6.906, 2.947, 17.888], [4.168, 9.271, 23.88], [7.708, 9.978, 20.27], [10.915, 5.781, 22.128], [8.195, 7.458, 22.706], [4.657, 2.49, 20.628], [5.763, 1.76, 15.811], [4.072, 3.032, 17.996], [7.24, 4.681, 24.896], [9.681, 9.877, 20.331], [0.96, 7.38, 23.176], [6.088, 9.722, 23.862], [3.388, 1.42, 19.186], [7.079, 8.247, 21.046], [8.002, 2.546, 22.962], [6.654, 6.074, 22.125], [1.499, 2.152, 18.061], [4.051, 7.651, 21.46], [2.58, 2.343, 22.797], [2.029, 7.3, 18.509], [3.332, 0.414, 22.624], [6.654, 7.75, 24.032], [5.92, 5.714, 18.398], [6.752, 0.864, 17.347], [1.398, 8.356, 20.597], [6.974, 0.135, 22.245], [5.214, 3.966, 22.899], [7.129, 1.374, 20.187], [4.102, 6.411, 24.424], [3.537, 3.996, 21.818], [4.846, 8.057, 19.035], [0.509, 9.041, 16.019], [9.137, 9.137, 23.323], [10.481, 0.671, 22.767], [1.828, 4.98, 17.344], [9.493, 2.267, 25.001], [2.508, 10.201, 18.398], [2.429, 5.506, 22.39], [5.048, 1.157, 23.448], [0.939, 4.006, 18.853], [10.197, 2.517, 20.089], [8.77, 0.795, 23.883], [8.861, 1.087, 18.221], [10.791, 9.183, 22.1], [8.894, 3.922, 24.097], [9.59, 4.041, 18.103], [5.014, 0.606, 18.266], [7.081, 3.8, 20.474], [3.052, 7.538, 23.18], [2.047, 9.47, 22.928], [5.515, 3.844, 19.156], [3.175, 8.783, 19.708], [7.11, 9.933, 15.962], [4.066, 9.809, 16.189], [10.564, 9.055, 18.0], [0.543, 0.481, 16.496], [6.277, 5.782, 13.661], [8.004, 9.859, 13.504], [1.456, 1.95, 16.261], [7.265, 9.454, 18.433], [5.234, 1.076, 13.555], [1.0, 6.634, 13.574], [0.413, 2.957, 15.249], [4.488, 2.934, 16.149], [8.871, 4.812, 16.074], [4.456, 3.295, 13.606]]}, "run_times": ["melt and quench of 2 cells with the learned potential PET-MAD, 64 runs (158 atoms): 2,006 to 5,754 s each on 4 vCPUs (AMD EPYC, Intel Xeon).", "r²SCAN relaxation, 123 runs (158 atoms): 98 to 1,261 s each on 16 vCPUs (AMD EPYC, Intel Xeon).", "HSE06 single point, 4 runs (158 atoms): 378 to 661 s each on 16 vCPUs (AMD EPYC, Intel Xeon)."]}